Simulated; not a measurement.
{"property": "how strain changes a hop's barrier", "host": "rhombohedral LaAlO3", "formula": "LaAlO3", "defect": "an interstitial Au", "symbol": "Au_i", "method": "Plane-wave PAW DFT, in a supercell of 160 sites with one k-point away from Γ, Gaussian smearing of 0.01 eV and no symmetry, at 0 K and without vibrations, dispersion or spin–orbit coupling. The starts are the lowest form and the highest saddle of the lowest path for long-range travel that a search with elastic bands had found in r²SCAN, without strain and with an older build. r²SCAN relaxed the atoms to 0.005 eV/Å without strain, and to 0.01 at each strain of the series. The saddle, to twice those forces, came from a minimum-mode search that tested its curvature and order once but not its ends, and was mostly followed by relaxations across that mode and our own Newton steps along it. HSE06 and PBEsol each moved the atoms again, without strain. Each method has its own lattice and elastic constants, and its cutoff's middle is 570 eV in r²SCAN, 510 eV in HSE06 and 510 eV in PBEsol. Each relaxed cell was searched for lower electronic states. A strained one starts from the unstrained structure and magnetic order, so another form may come lower under strain. Dipoles come from the stress less the perfect supercell's, averaged over the defect's own symmetry. Charged formation energies have Kumagai and Oba's correction, with r²SCAN's static permittivity and its slope in the strain. Their dipoles take the band edge's own slope, in place of the program's estimated offset. A barrier is a plain difference of energies.", "known_error": "This kind missed its check against measurements. The main methods missed five measured migration volumes, all small, by 93% of their mean size on average. Only one was in a host with a gap, germanium, where r²SCAN has the right sign but over twice the size. No saddle's anisotropy was checked. A migration volume can depend on the supercell's size, mostly in oxides and Ge. In r²SCAN a larger supercell changed 13 of 77 migration volumes by over 10% and 0.5 Å³, with a median of 19% among those. Ten of them were among the 32 in oxides, and two among the five in Ge.", "definitions": "Strain and stress are positive in tension. The conventional cell's a lies along x and its b in the plane of x and y, and tensors are listed as xx, yy, zz, yz, xz and xy. The elastic dipole is minus the formation energy's slope in the strain, with the atoms' chemical potentials fixed. The relaxation volume is that energy's slope in the pressure, where 1 Å³ is 6.24 meV/GPa. It's the crystal's change of volume at a fixed number of sites. An atom's listed neighbours are only its nearest, and may leave out bonds that are over about a tenth longer. A charged defect's values depend on where its electrons go, and have the Fermi level tied to the valence band's top unless they name the conduction band. Where a strain splits either edge, dipoles and slopes take its mean. The barrier is the saddle's energy over the lowest form's, which needn't lie beside it, and leaves out the defect's formation. The migration dipole is the saddle's less the mean over the lowest form's orientations, and a positive migration volume means that pressure raises the barrier. Under biaxial strain the crystal is a film on the named plane with a free face, and under uniaxial stress a bar along the named direction with free sides, both by linear elasticity. Slopes are for the printed orientation under each equivalent plane or direction. The series takes at each sign the one that lowers the energy most, as if the defect could turn, and does so for the form and the saddle separately, so it gives the easiest copy of this hop, which needn't be enough for long-range travel. The barrier's slopes hold only while a strain splits the lowest form's orientations by less than kT.", "notes": ["This host's stress is far from linear in a strain of 1%, so its elastic constants, and the volumes and slopes that rest on them, are rough.", "In its lowest form the added Au has taken a site of O, and the lattice nearby has made room for the O that it ousted.", "Another path's top lay within 0.15 eV of this saddle, and could come lower under strain.", "This charge needn't be the stable one at a given Fermi level.", "Without strain, one such path runs only within one plane, or any equivalent one, and the search found none as low that spreads further.", "In r²SCAN a first series tipped the lowest form into a form that is 0.02 eV lower even without strain, and all its values are for that form.", "At a biaxial strain of -2% in r²SCAN, the lowest form may have changed its form, as an atom moved 0.50 Å and its energy is 174 meV higher than the stresses account for.", "At a biaxial strain of -1% in r²SCAN, the lowest form may have changed its form, as an atom moved 0.47 Å and its energy is 34 meV lower than the stresses account for.", "At a uniaxial strain of -1% in r²SCAN, the lowest form may have changed its form, as its energy is 19 meV higher than the stresses account for.", "At a uniaxial strain of +1% in r²SCAN, the lowest form may have changed its form, as its energy is 17 meV higher than the stresses account for.", "The test that the saddle is of first order didn't settle.", "At a biaxial strain of -2% in r²SCAN, the saddle may have changed its form, as an atom moved 0.27 Å and its energy is 177 meV higher than the stresses account for.", "At a uniaxial strain of +1% in r²SCAN, the saddle may have changed its form, as an atom moved 0.16 Å and its energy is 18 meV higher than the stresses account for.", "The series has no value for the saddle at a biaxial strain of -1%, since the whole supercell distorted, so the strained host may not be stable around it."], "host_crystal": {"space_group": "R-3c", "a_b_c_Å": {"r²SCAN": [5.369, 5.369, 13.111], "HSE06": [5.359, 5.359, 13.07], "PBEsol": [5.354, 5.354, 13.05]}, "volume_per_atom_Å3": {"r²SCAN": 10.91, "HSE06": 10.83, "PBEsol": 10.8}, "bulk_modulus_GPa": {"r²SCAN": 200, "HSE06": 200, "PBEsol": 195}, "elastic_constants_in_r²SCAN_GPa": {"C11": 335, "C12": 164, "C13": 95, "C14": 47, "C24": -47, "C33": 427, "C44": 114, "C56": 47, "C66": 86}, "band_gap_eV": {"r²SCAN": 4.39, "HSE06": 5.46, "PBEsol": 3.94}, "gap_under_pressure_meV_per_GPa": {"r²SCAN": -5.9, "HSE06": -9.1, "PBEsol": -7.3}}, "lowest_form": {"charge": -1, "net_spin_μB": 0, "structure_in_r²SCAN": {"point_group_within_0.1_Å": "1", "in_words": "One Au has 2 Al at 2.37 to 2.38 Å, 1 O at 2.43 Å, 3 O at 2.61 to 2.69 Å and 4 La at 2.79 to 2.91 Å, and lies 0.32 Å from a site of O, which in the perfect crystal has 6 neighbours at a mean 2.42 Å. One O has 1 Al at 1.80 Å, 1 Al at 1.97 Å and 2 La at 2.20 to 2.21 Å, and lies 0.89 Å from a site of O, which in the perfect crystal has 6 neighbours at a mean 2.42 Å. One O lies between the sites, with 1 Al at 1.77 Å, 1 Al at 1.92 Å and 2 La at 2.23 Å. The host's other largest moves are Al by 0.73 Å, O by 0.63 Å, O by 0.41 Å and O by 0.38 Å.", "nearest_atoms_Å": ["O -0.09 0.91 -1.25", "O -1.77 0.09 -0.08", "Au 1.86 -1.00 1.34", "Al -0.04 -0.12 0.22", "Al -2.00 1.18 -1.65", "La 0.69 2.88 -0.67", "La 0.72 -0.34 -2.88", "La -2.24 -2.02 -0.65", "La -2.18 1.30 1.74", "O -3.88 0.47 -0.89", "Al 3.45 -1.98 2.80", "O 2.25 0.24 -0.72", "O -0.70 -1.04 1.80", "O 0.26 -1.78 -0.65", "O 0.49 1.31 1.33", "La 3.44 -1.89 -0.78", "La 3.40 1.35 1.49", "La 0.50 -3.51 1.60", "La 0.55 -0.33 3.85", "O -6.33 0.38 -0.48"]}, "Bader_charges_and_volumes_in_r²SCAN": "Au -0.76 e and 19.2 Å³; O -1.50 e and 9.8 Å³; O -1.51 e and 9.7 Å³; the perfect host's Al +2.60 e and 3.0 Å³; the perfect host's La +2.14 e and 16.6 Å³; the perfect host's O -1.58 e and 11.6 Å³", "elastic_dipole_eV": {"r²SCAN": [52.3, 28.0, 46.5, -8.1, -1.8, 0.6], "HSE06": [53.2, 26.2, 47.9, -8.0, -1.4, -0.1], "PBEsol": [48.6, 24.0, 46.1, -8.1, 0.3, -1.1]}, "relaxation_volume_Å3": {"r²SCAN": 33.7, "HSE06": 33.9, "PBEsol": 32.3}, "relaxation_volume_with_the_Fermi_level_at_the_conduction_band_Å3": {"r²SCAN": 34.7, "HSE06": 35.3, "PBEsol": 33.5}}, "saddle": {"charge": -1, "net_spin_μB": 0, "structure_in_r²SCAN": {"point_group_within_0.1_Å": "1", "in_words": "One Au lies between the sites, with 2 O at 2.31 Å, 1 Al at 2.41 Å, 2 La at 2.53 to 2.56 Å, 2 O at 2.66 Å and 2 Al at 2.73 Å. One O has 1 Al at 1.96 Å, 1 Al at 2.20 Å, 2 La at 2.25 to 2.30 Å and 1 Au at 2.31 Å, and lies 0.85 Å from a site of O, which in the perfect crystal has 6 neighbours at a mean 2.42 Å. The host's other largest moves are La by 0.62 Å, O by 0.61 Å, La by 0.55 Å and O by 0.49 Å.", "nearest_atoms_Å": ["O -0.66 0.56 -0.78", "Au 0.66 -0.56 0.78", "Al 1.14 1.04 -1.39", "Al -1.75 -0.50 0.81", "La -1.57 -0.51 -2.53", "La -1.56 2.61 -0.29", "O -0.65 -1.66 2.33", "La 1.26 -2.57 -0.64", "La 1.22 1.49 2.21", "O 2.79 -1.35 2.14", "O 2.79 0.47 -0.43", "Al 1.14 -2.07 3.00"]}, "Bader_charges_and_volumes_in_r²SCAN": "Au -0.59 e and 18.7 Å³; O -1.42 e and 10.3 Å³", "elastic_dipole_eV": {"r²SCAN": [45.4, 35.6, 46.8, 0.2, 0.3, 0.2], "HSE06": [46.5, 33.5, 48.2, 0.7, 0.1, 0.1], "PBEsol": [43.4, 30.3, 45.5, 0.8, 0.3, 0.1]}, "relaxation_volume_Å3": {"r²SCAN": 34.0, "HSE06": 34.1, "PBEsol": 32.5}, "relaxation_volume_with_the_Fermi_level_at_the_conduction_band_Å3": {"r²SCAN": 34.9, "HSE06": 35.6, "PBEsol": 33.7}}, "hop": {"largest_moves_between_its_ends": "Au by (0.0, 1.3, -1.9) Å, O by (-0.5, 1.1, -1.4) Å and O by (0.5, 1.0, -1.5) Å", "barrier_eV": {"r²SCAN": 0.97, "HSE06": 0.98, "PBEsol": 0.77}, "migration_dipole_eV": {"r²SCAN": [5.2, -4.5, 0.3, 0.2, 0.3, 0.2], "HSE06": [6.8, -6.2, 0.3, 0.7, 0.1, 0.1], "PBEsol": [7.2, -6.0, -0.5, 0.8, 0.3, 0.1]}, "migration_volume_Å3": {"r²SCAN": 0.3, "HSE06": 0.2, "PBEsol": 0.2}, "slopes_of_the_barrier": {"meV_per_%_of_biaxial_strain": {"(0 0 1)": {"r²SCAN": -6, "HSE06": -5, "PBEsol": -14}}, "meV_per_%_of_strain_under_uniaxial_stress": {"[1 0 0]": {"r²SCAN": -76, "HSE06": -98, "PBEsol": -109}, "[1 1 0]": {"r²SCAN": 35, "HSE06": 46, "PBEsol": 52}, "[0 1 0]": {"r²SCAN": 37, "HSE06": 49, "PBEsol": 51}}}, "classical_rates_with_an_assumed_prefactor_of_1e13_per_s": {"at_400_°C": {"log10_of_hops_per_s": {"r²SCAN": 5.8, "HSE06": 5.6, "PBEsol": 7.3}, "factor_at_1_GPa_of_pressure": {"r²SCAN": 0.97, "HSE06": 0.98, "PBEsol": 0.98}, "range_of_the_methods_in_decades": 1.6}}}, "agreement_of_the_methods": "Each of the defect's volumes and slopes has 3 methods. Of the 8 that aren't close to zero, they agree on every sign, and their range is a median 16% of the largest size.", "series_in_r²SCAN": {"hydrostatic_pressure": {"volume_change_%": [-1.5, 0.0, 1.5], "pressure_GPa": [3.11, 0.0, -2.89], "lowest_form": {"mean_distance_from_Au_to_its_2_nearest_Al_Å": [2.356, 2.372, 2.389]}, "saddle": {"mean_distance_from_Au_to_its_2_nearest_O_Å": [2.302, 2.314, 2.328]}, "barrier_eV": [0.972, 0.968, 0.962]}, "biaxial_strain_on_(0 0 1)": {"strain_%": [-2.0, -1.0, 0.0, 1.0, 2.0], "stress_GPa": [-9.87, -4.75, 0.0, 4.41, 8.51], "volume_change_per_unit_strain": 1.56, "lowest_form": {"mean_distance_from_Au_to_its_2_nearest_Al_Å": [2.346, 2.358, 2.372, 2.393, 2.417]}, "saddle": {"mean_distance_from_Au_to_its_2_nearest_O_Å": [2.326, null, 2.314, 2.311, 2.316]}, "barrier_eV": [1.072, null, 0.968, 0.977, 1.015]}, "uniaxial_stress_along_[1 0 0]_unless_another_is_named": {"strain_%": [-1.0, 0.0, 1.0], "stress_GPa": [-2.92, 0.0, 3.09], "volume_change_per_unit_strain": 0.35, "lowest_form": {"direction": ["[0 1 0]", null, "[1 0 0]"], "mean_distance_from_Au_to_its_2_nearest_Al_Å": [2.367, 2.372, 2.388]}, "saddle": {"direction": ["[0 1 0]", null, "[1 0 0]"], "mean_distance_from_Au_to_its_2_nearest_O_Å": [2.304, 2.314, 2.292]}, "barrier_eV": [1.04, 0.968, 1.134]}}, "run_times": ["r²SCAN relaxation and search for lower states of the perfect supercell, in the DFT code (160 atoms): 339 s on 8 vCPUs (AMD EPYC).", "r²SCAN relaxation and search for lower states, in the DFT code, 3 runs (161 atoms): 304 to 427 s each on 8 vCPUs (AMD EPYC 9755).", "r²SCAN relaxations and searches for lower states under strain of the perfect supercell, in the DFT code, 4 runs (160 atoms): 531 to 950 s each on 8 vCPUs (AMD EPYC).", "r²SCAN relaxations and searches for lower states under strain, in the DFT code, 2 runs (161 atoms): 2,938 to 3,303 s each on 8 vCPUs (AMD EPYC 9755).", "r²SCAN saddle search and search for lower states, in the DFT code (161 atoms): 1,778 s on 8 vCPUs (AMD EPYC 9755).", "r²SCAN saddle searches and searches for lower states under strain, in the DFT code (161 atoms): 8,481 s on 8 vCPUs (AMD EPYC 9755).", "HSE06 relaxation and search for lower states of the perfect supercell, in the DFT code (160 atoms): 37 s on one H200.", "HSE06 relaxation and search for lower states, in the DFT code (161 atoms): 35 s on one H100.", "HSE06 saddle search and search for lower states, in the DFT code (161 atoms): 44 s on one H100.", "PBEsol relaxation and search for lower states of the perfect supercell, in the DFT code (160 atoms): 165 s on 8 vCPUs (AMD EPYC).", "PBEsol relaxation and search for lower states, in the DFT code (161 atoms): 163 s on 8 vCPUs (AMD EPYC 9755).", "PBEsol saddle search and search for lower states, in the DFT code (161 atoms): 262 s on 8 vCPUs (AMD EPYC 9755)."]}